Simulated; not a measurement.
{"formula": "PdO2", "space_group": "Cmce", "property": "effective masses", "method": {"name": "r²SCAN+rVV10 without spin–orbit coupling or phonons, as the bare bands' conductivity masses, averaged over each edge's carriers at 300 K", "program": "The DFT code and BoltzTraP2 26.3.1"}, "notes": ["The layers lie in the ab plane.", "A carrier's mass is the harmonic mean over directions.", "The distance to the next band is the least at one k-point, among the states within 0.1 eV of the edge.", "Coordinates of k are in the reciprocal axes of the conventional cell.", "The remaining notes are on the crystal's structure and ground state.", "In our tests on compounds of Rh, Ir, Pd, Pt or Au with oxygen or a halogen, the gap in r²SCAN+rVV10 was typically 30 to 50% narrower than HSE06's, which may itself be too wide."], "caution": "Some of these results are doubtful; see the notes after them.", "values": {"electron_mass_mₑ": 0.87, "electron_masses_by_direction_mₑ": {"along a": 0.68, "along b": 1.0, "along c": 1.0}, "electron_mass_within_layers_mₑ": 0.81, "electron_density_of_states_mass_mₑ": 2.6, "effective_density_of_conduction_states_at_300_K_per_cm3": 1.1e+20, "conduction_bottom_at": "near k = (0.32, 0.31, 0)", "distance_to_the_next_conduction_band_eV": 0.58, "hole_mass_mₑ": 4.1, "hole_masses_by_direction_mₑ": {"along a": 3.1, "along b": 3.9, "along c": 6.5}, "hole_mass_within_layers_mₑ": 3.5, "hole_density_of_states_mass_mₑ": 10, "effective_density_of_valence_states_at_300_K_per_cm3": 8.1e+20, "valence_top_at": "near k = (0.14, 0, 0)", "distance_to_the_next_valence_band_eV": 0.0}, "structure": {"cell": {"a": 3.06, "b": 5.251, "c": 8.598}, "sites": [["Pd", "4a", 0, 0, 0], ["O", "8f", 0, 0.1655, 0.3871]], "relaxed_in": "r²SCAN+rVV10", "starting_structure": "a calculated one from the Alexandria database"}, "ground_state": {"method": "r²SCAN+rVV10", "program": "dft", "energy_above_hull_meV_per_atom": 40, "magnetic_order": "none"}, "notes_on_the_results": {"notes": ["The gap of these bands, 1.24 eV, is well under HSE06's with spin–orbit coupling, 2.56, so their edges may be other states than the real ones, or have other shapes.", "The remaining notes are on the crystal's structure and ground state.", "The crystal's relaxation moved far from the starting structure.", "The crystal's relaxation began in space group C2/c with 6 atoms in the primitive cell, and ended within 0.03 Å of the higher symmetry of space group Cmce.", "The crystal lies 40 meV per atom above another structure of this formula, one built by analogy with a form of PtO₂, in space group Pnnm."], "on_the_method": {"known_error": "We have no test on bands as narrow as its holes', whose masses depend strongly on the functional, and whose real carriers often hop as small polarons."}}, "run_times": {"this_property": ["r²SCAN+rVV10 single point with band energies, 6 runs (6 atoms, 144 k-points): from 8 s (bands at 2 k-points) to 15 s (bands at 320 k-points) on 4 vCPUs (Intel Xeon), summing to 80 s.", "BoltzTraP2, band interpolation and Boltzmann transport (6 atoms, 4 bands, 632 irreducible k-points): 11 s on 4 vCPUs (Intel Xeon).", "Together these used 6.1 vCPU-minutes."]}}